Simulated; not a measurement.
{"property": "core-level binding energies and their shifts (XPS)", "surface": "bare anatase TiO₂(101)", "species": "BF3 (boron trifluoride), adsorbed whole. 1 of its F is bonded to 1 Ti of the surface; its B is bonded to 1 O of the surface.", "structure_from": "r²SCAN+rVV10 in our DFT code relaxed it, after a search with a learned potential. It's the lowest structure found in which the adsorbate stays whole, and its reactions, which may lead lower, weren't searched for. In that functional it lies at -1.16 eV from the clean slab and the free adsorbate.", "series": ["Core levels after adsorption of compounds of B on bare anatase TiO₂(101), changing the ligands", "Core levels after adsorption of the compounds MF3 on bare anatase TiO₂(101), changing the central atom M", "Core levels after adsorption of BF3 on bare oxides, changing the oxide"], "slab": "The slab was cut from the bulk crystal, with 4 corrugated layers, of which the lowest is held. Its back is bare and relaxed. Here its cell has 96 O, 48 Ti, B and 3 F in all, on 1.16 nm², which makes 0.86 of the added species per nm².", "definition": "A binding energy is the energy that takes one electron out of that atom's core shell, with the other electrons relaxed and the nuclei held, as in the main line of an X-ray photoelectron spectrum (XPS). It counts from the clean face's vacuum level, with the substrate's own lines held where they are on the clean face, as spectra are aligned in practice. A measured spectrum counts from the sample's Fermi level, and so lies several eV lower, so it's the distances between the lines here, the substrate's included, that compare with one. A shift is this line less the other, so that a positive one is a higher binding energy. Its initial-state part is the change in the depth of the shell's Kohn–Sham level without a hole, and its final-state part is the rest, which is negative where the hole is better screened. Satellites, multiplets and vibrations are left out.", "method": "Plane-wave PAW DFT in VASP 6.6.1, in r²SCAN, HSE06 and PBEsol, all on that one structure, with a cutoff of 450 eV, real-space projectors, Gaussian smearing of 0.05 eV, the Γ point, and the Coulomb kernel cut off across the vacuum. The PAW files are O, Ti_sv, B and F. Each energy is the difference of two self-consistent total energies, with and without the hole (ΔSCF). The hole is spherical and has no spin, and the rest of the core is frozen. The runs have no spin. The electron leaves the slab. Our own classical correction turns the thin slab, with a hole in every cell, into a thick solid with one hole. It treats the hole as a charge in a layered dielectric (after Komsa and Pasquarello, Phys. Rev. Lett. 110, 095505, 2013), whose permittivity is the slab's own answer to a field in r²SCAN. With a hole the bands' fillings are held, with few or no empty bands, so VASP's warnings of too few bands and of their order are expected. The energy is minimised until a step gains under 3 meV, or for at most 16 steps (twice, if those still gain over 30), in PBEsol from the ground state's orbitals, and then in each other functional from the last one's. That aims at the state which grows out of the ground state, though where the hole pulls an empty level down, electrons can drift into it. Charges are Bader's, from critic2, and count the hole's own. They're only a rough guide to a shift, since a hole makes its atom's basin swell, and the border between two atoms of one element moves easily. So a species' gain of Bader electrons overstates what the hole draws from the slab, most of all where its atom is bonded to the surface. A bond here is a distance within about 0.4 Å of the sum of two covalent radii.", "scale": "The calculation gives only differences, so each functional is made to match one measured line of each element, which no shift depends on: B 1s at 199.98 eV in BCl3 gas (as given by Beach, 1985); F 1s at 694.31 eV in HF gas (as given by Beach, 1985); Ti 2p3/2 at 453.8 eV from the Fermi level in titanium (as given by the X-Ray Data Booklet), with HSE06 made to match r²SCAN on TiCl4 gas instead; O 1s at 539.9 eV in H2O gas (as given by Ozaki et al., 2016). ", "known_errors": "Our lab check was on OH, water and small molecules on oxides, half of them on TiO₂. r²SCAN missed 14 measured shifts between two lines of one element in one sample by 0.30 eV on average, or 11% of their mean size (HSE06 by 0.31 eV and PBEsol by 0.29 eV), and by 1.1 at most, and had the right sign in 14 of the 14 of 0.2 eV or more. It missed 4 distances between lines of unlike elements by 0.34 eV on average, or 0.16% (HSE06 by 0.26 eV and PBEsol by 0.53 eV), and by 0.5 at most. That met our own marks. It had no case like this one, with such a species on this sort of substrate, so these values' errors may be larger. A transition metal's own line in a compound is less sure: r²SCAN missed 6 measured shifts of Ti, Cr, Fe and Co between gases by 0.45 eV on average, or 18% (HSE06 by 0.30 eV). The scale of Ti is set in a metallic crystal, and carries over to other materials less well. On such scales r²SCAN's binding energies of gases were off from measurements by -0.1 to +0.1 eV for Sn, -1.2 to -0.3 eV for Ti, -1.1 to -0.3 eV for Cr, +0.3 to +0.4 eV for Fe and +0.2 to +0.9 eV for Co (at most 0.3%), and no other element was tested. A distance between such a line and another element's has that error too, and shifts between like compounds should be surer. On the molecules by which we chose the PAW files, r²SCAN's shifts differed on average from those of all-electron PySCF, whose whole core relaxes, by 0.10 eV for B (3%; 5 molecules; 0.12 eV in the final-state part alone), 0.03 eV for F (3%; 8 molecules; 0.01 eV in the final-state part alone), 0.09 eV for Ti (3%; 3 molecules; 0.10 eV in the final-state part alone) and 0.03 eV for O (2%; 8 molecules; 0.05 eV in the final-state part alone). In tests on a few insulators and semiconductors, a line moved by 0.03 eV on average and 0.16 at most with the holes twice as far apart, at the same coverage (21 holes, in PBEsol); by 0.03 eV on average and 0.10 at most with a thicker slab (9 holes, in PBEsol); by 0.01 eV on average and 0.08 at most with a finer k-mesh (15 holes, in PBEsol); by 0.03 eV on average and 0.13 at most with a cutoff of 600 eV and exact projectors (9 holes, in r²SCAN). Between our thin slabs of one compound, the distance of the substrate's own lines from each other varies by up to about 0.4 eV (0.7 in SrTiO₃). No shift of a surface species from a free molecule was checked against measurements, and such a one also has the error of the face's vacuum level. The lines are for this coverage, and include the field of the species in the other cells. In three PBEsol tests outside metals, a quarter of the coverage moved a line by 0.14 to 0.37 eV, or 14 to 27% of the species' change to the vacuum level. A line also depends on its structure: bonds 0.02 Å shorter moved one molecule's Hf 4f by 0.22 eV.", "substrate": {"about": "Its own lines are of a hole on one atom near the clean slab's middle, which is only 6 Å under its outermost atoms, moved by their initial-state shifts to the mean of that element's atoms there.", "binding_energy_eV": {"Ti 2p3/2": {"r²SCAN": 463.4, "HSE06": 463.7, "PBEsol": 462.98}, "O 1s": {"r²SCAN": 535.58, "HSE06": 535.64, "PBEsol": 535.67}}, "electronic_permittivity_in_the_slab's_middle_in_r²SCAN": 5.3, "change_of_the_vacuum_level_from_the_clean_face's_in_r²SCAN_eV": 0.87}, "lines": [{"line": "B 1s", "atom": "B1", "which_is": "B in BF3, bonded to 3 F, and to O of the surface", "atoms_like_it_with_itself": 1, "bond_lengths_ang": {"F": [1.35, 1.35, 1.54], "surface O": [1.48]}, "height_over_the_clean_face's_outermost_heavy_atom_ang": 1.5, "binding_energy_eV": {"r²SCAN": 199.05, "HSE06": 199.0, "PBEsol": 198.92}, "shifts": [{"from": "free BF3's B bonded to 3 F", "eV": {"r²SCAN": -3.86, "HSE06": -3.85, "PBEsol": -3.83}, "initial-state_part_in_r²SCAN_eV": -1.28, "final-state_part_in_r²SCAN_eV": -2.58}], "in_r²SCAN": {"bader_charge_without_and_with_the_hole_e": [2.46, 2.31], "species'_gain_of_bader_electrons_with_the_hole": 0.45, "correction_for_the_hole's_images_already_included_eV": 3.43}}, {"line": "F 1s", "atom": "F2", "which_is": "F in BF3, bonded to B, and to Ti of the surface", "atoms_like_it_with_itself": 1, "bond_lengths_ang": {"B": [1.54], "surface Ti": [2.03]}, "height_over_the_clean_face's_outermost_heavy_atom_ang": 1.2, "binding_energy_eV": {"r²SCAN": 690.99, "HSE06": 691.02, "PBEsol": 690.94}, "shifts": [{"from": "free BF3's F bonded to B", "eV": {"r²SCAN": -3.81, "HSE06": -3.79, "PBEsol": -3.84}, "initial-state_part_in_r²SCAN_eV": -1.01, "final-state_part_in_r²SCAN_eV": -2.8}], "in_r²SCAN": {"bader_charge_without_and_with_the_hole_e": [-0.78, -0.02], "species'_gain_of_bader_electrons_with_the_hole": 0.19, "correction_for_the_hole's_images_already_included_eV": 3.36}}, {"line": "F 1s", "atom": "F3", "which_is": "F in BF3, bonded to B", "atoms_like_it_with_itself": 2, "bond_lengths_ang": {"B": [1.35]}, "height_over_the_clean_face's_outermost_heavy_atom_ang": 2.1, "binding_energy_eV": {"r²SCAN": 690.94, "HSE06": 690.92, "PBEsol": 690.91}, "shifts": [{"from": "free BF3's F bonded to B", "eV": {"r²SCAN": -3.87, "HSE06": -3.89, "PBEsol": -3.87}, "initial-state_part_in_r²SCAN_eV": -2.13, "final-state_part_in_r²SCAN_eV": -1.74}], "in_r²SCAN": {"bader_charge_without_and_with_the_hole_e": [-0.83, 0.01], "species'_gain_of_bader_electrons_with_the_hole": 0.13, "correction_for_the_hole's_images_already_included_eV": 3.57}}, {"line": "Ti 2p3/2", "atom": "Ti4", "which_is": "surface Ti bonded to 5 O, and to F of the species", "atoms_like_it_with_itself": 1, "bond_lengths_ang": {"O": [1.84, 1.93, 1.96, 1.96, 2.0], "species F": [2.03]}, "height_over_the_clean_face's_outermost_heavy_atom_ang": -0.8, "binding_energy_eV": {"r²SCAN": 463.64, "HSE06": 463.97, "PBEsol": 463.19}, "shifts": [{"from": "the substrate's own line", "eV": {"r²SCAN": 0.24, "HSE06": 0.27, "PBEsol": 0.21}, "initial-state_part_in_r²SCAN_eV": 0.09, "final-state_part_in_r²SCAN_eV": 0.15}], "in_r²SCAN": {"bader_charge_without_and_with_the_hole_e": [2.33, 2.12], "correction_for_the_hole's_images_already_included_eV": 3.03}}, {"line": "O 1s", "atom": "O5", "which_is": "surface O bonded to 2 Ti, and to B of the species", "atoms_like_it_with_itself": 1, "bond_lengths_ang": {"Ti": [1.89, 2.0], "species B": [1.48]}, "height_over_the_clean_face's_outermost_heavy_atom_ang": 0.0, "binding_energy_eV": {"r²SCAN": 536.33, "HSE06": 536.41, "PBEsol": 536.38}, "shifts": [{"from": "the substrate's own line", "eV": {"r²SCAN": 0.75, "HSE06": 0.77, "PBEsol": 0.71}, "initial-state_part_in_r²SCAN_eV": -0.05, "final-state_part_in_r²SCAN_eV": 0.8}], "in_r²SCAN": {"bader_charge_without_and_with_the_hole_e": [-1.32, -0.82], "correction_for_the_hole's_images_already_included_eV": 3.14}}], "agreement_of_the_functionals": {"shifts_whose_sign_they_agree_on": 5, "shifts_whose_sign_they_disagree_on": 0, "their_mean_span": "0.04 eV, or 2% of the shifts' mean size"}, "clean_face's_top_atoms'_binding_energies_in_r²SCAN_eV": ["O bonded to 2 Ti, 0.0 Å deep: 535.58", "Ti bonded to 5 O, 0.9 Å deep: 463.26", "O bonded to 3 Ti, 0.6 Å deep: 535.92", "Ti bonded to 6 O, 1.4 Å deep: 463.46", "O bonded to 3 Ti, 1.4 Å deep: 535.66", "O bonded to 3 Ti, 2.4 Å deep: 536.18"], "structure": {"about": "In Å, with z along the outward normal. The atoms with lines are numbered, and the rest of the species and the slab's nearest atoms follow.", "cell_ang": [[11.325, 0.0, 0.0], [0.0, 10.247, 0.0], [0.0, 0.0, 25.0]], "atoms": ["B1 0.00 0.00 0.00", "F2 0.00 -1.52 -0.24", "F3 -1.15 0.33 0.62", "Ti4 0.00 -1.42 -2.27", "O5 0.00 0.39 -1.43", "F 1.14 0.33 0.63", "O 0.00 -0.36 -3.76", "Ti 0.00 1.50 -2.95", "O 0.00 -3.25 -2.89", "O -1.91 -1.82 -2.19", "O 1.92 -1.82 -2.18", "O -1.89 1.85 -2.91", "O 1.89 1.86 -2.91", "O 0.00 3.30 -2.14", "Ti -1.92 -3.67 -2.90", "Ti 1.92 -3.67 -2.90", "O -3.77 0.28 -1.48", "O 3.78 0.28 -1.48"]}, "run_times": ["the ground state of a slab in VASP, in PBEsol and then r²SCAN and then HSE06, with its answer to a field (148 atoms): 3,617 s on 16 vCPUs (Intel Xeon).", "a core hole of a slab in VASP, in PBEsol and then r²SCAN and then HSE06, 5 runs (148 atoms): 1,709 to 3,338 s each on 16 vCPUs (AMD EPYC, Intel Xeon)."]}